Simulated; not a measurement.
{"formula": "Hf2Ti4C3P3", "space_group": "C2/c", "property": "relaxed structure and formation energy", "method": {"name": "r²SCAN", "program": "dft", "known_error": "On compounds other than oxides and halides in our tests, it missed measured formation enthalpies by 0.06 eV per atom and volumes by 1.6% on average. Its competing phases and elements may have used any of our builds. Put on one zero, their energies agreed within 0.13 meV per atom in nine of ten, but about one magnetic run in fifty ended in another state."}, "notes": ["A learned potential took the relaxation's first steps, and DFT finished it. No distortion of lower symmetry was looked for, except any that an order of spins or orbitals brings, so the crystal may be unstable against one.", "The values with spin–orbit coupling rest on a further run, with no atom moved. All the others leave it out.", "The hull is built from a list of measured and predicted phases of these elements, in the same method. Most of those were relaxed by a learned potential and then loosely by DFT, which in a few left the potential's cell as it was.", "In our tests the cohesive energies of 22 transition metals missed by 0.4 eV per atom on average, and a compound carries its elements' errors in proportion.", "The states at the Fermi level are averaged over about 0.1 eV.", "A label such as Ti1 counts that element's sites, in the structure's order.", "Our list of phases has no other structure of this formula, so none was compared."], "structure": {"cell": {"a": 9.834, "b": 5.674, "c": 12.062, "beta": 105.74}, "sites": [["Hf", "8f", 0.048, 0.0835, 0.8934], ["Ti", "8f", 0.1172, 0.4179, 0.1009], ["Ti", "8f", 0.2158, 0.4163, 0.3991], ["C", "4c", 0.25, 0.25, 0], ["C", "8f", 0.0854, 0.2562, 0.5], ["P", "4e", 0, 0.566, 0.25], ["P", "8f", 0.1755, 0.0922, 0.2504]], "relaxed_in": "r²SCAN", "before_relaxation": {"source": "a calculated one from the Open Quantum Materials Database", "space_group": "C2/c", "cell": {"a": 9.781, "b": 5.645, "c": 12.167, "beta": 105.53}, "sites": [["Hf", "8f", 0.0479, 0.0834, 0.8936], ["Ti", "8f", 0.1167, 0.4176, 0.0997], ["Ti", "8f", 0.2164, 0.4166, 0.4002], ["C", "4c", 0.25, 0.25, 0], ["C", "8f", 0.0853, 0.2557, 0.5], ["P", "4e", 0, 0.5638, 0.25], ["P", "8f", 0.1765, 0.0932, 0.2504]]}}, "values": {"formation_energy_eV_per_atom": -1.138, "energy_above_hull_meV_per_atom": 50, "cohesive_energy_eV_per_atom": 6.51, "band_gap_eV": 0.0, "states_at_fermi_level_per_eV_per_atom": 0.55, "unenhanced_sommerfeld_coefficient_mJ_per_K2_per_mol_of_atoms": 1.29, "density_g_per_cm3": 6.95, "volume_Å3_per_atom": 13.5, "magnetic_order": "none", "formation_energy_with_spin_orbit_eV_per_atom": -1.138, "band_gap_with_spin_orbit_eV": 0.0, "states_at_fermi_level_with_spin_orbit_per_eV_per_atom": 0.55, "dimensions_of_bonding": 3, "is_polar": false, "nearest_neighbours_Å": {"Ti–C": 2.19, "Hf–C": 2.26, "Ti–P": 2.52}, "neighbours": {"Hf": "3 C (1 at 2.26 and 2 at 2.29 Å), 3 P (2 at 2.59 and 1 at 2.60 Å), 8 Ti (2 at 3.07, 4 at 3.27 and 2 at 3.29 Å) and 2 Hf at 3.12 and 3.33 Å [HfC₃P₃ octahedron, angles 83 to 94°]", "Ti1 and Ti2": "3 C at 2.19 to 2.23 Å, 3 P at 2.52 to 2.54 Å, 6 Ti at 3.00 to 3.46 Å and 4 Hf at 3.07 to 3.29 Å [TiC₃P₃ octahedron, angles 78 to 95°]", "C1 and C2": "4 Ti at 2.19 to 2.23 Å and 2 Hf at 2.26 to 2.29 Å", "P1 and P2": "4 Ti at 2.52 to 2.54 Å and 2 Hf at 2.59 to 2.60 Å"}, "lowest_mixture_of_other_formulas": [{"formula": "TiC", "space_group": "Fm-3m", "share_of_atoms": 0.5, "formation_energy_eV_per_atom": -0.98, "structure_is_from": "the Materials Project"}, {"formula": "HfP", "space_group": "P6_3/mmc", "share_of_atoms": 0.333, "formation_energy_eV_per_atom": -1.437, "structure_is_from": "the Materials Project"}, {"formula": "TiP", "space_group": "P6_3/mmc", "share_of_atoms": 0.167, "formation_energy_eV_per_atom": -1.314, "structure_is_from": "the Materials Project"}], "energy_above_that_mixture_meV_per_atom": 50}, "notes_on_the_results": {"notes": ["Through its 3 C and 3 P, Hf shares a face with 1 Hf, edges with 1 Hf and 8 Ti, and corners with 1 Hf (Hf–C–Hf 180°) and 8 Ti. Through its 3 C and 3 P, each Ti shares a face with 1 Ti, edges with 4 Hf and 5 Ti, and corners with 4 Hf and 5 Ti (Ti–C/P–Ti 141 to 180°).", "The formation energy is relative to hcp Hf, ω-Ti (lower in r²SCAN than its usual form), graphite and black P (measured enthalpies usually start from red P or else from white P, which lies higher).", "No lower state came from starting with parallel or opposed spins."]}, "run_times": {"relaxation_and_ground_state": ["The learned potential PET-MAD, first guess at the structure, which DFT may not use (24 atoms): 13 s on 4 vCPUs (Intel Xeon).", "r²SCAN single point (24 atoms, 32 k-points, spin-polarised): 38 s on 4 vCPUs (Intel Xeon).", "r²SCAN single point, 12 runs: from 9 s to 71 s (both of those: 24 atoms, 108 k-points, spin-polarised, light settings) on 16 vCPUs, summing to 5.5 min.", "r²SCAN relaxation (24 atoms, 144 k-points, 6 steps): 33 s on 16 vCPUs (Intel Xeon).", "r²SCAN single point with band energies (24 atoms, 144 k-points, bands at 219 k-points): 32 s on 16 vCPUs (Intel Xeon).", "r²SCAN single point with density of states (24 atoms, 64 k-points, 512-point k-mesh for the density of states): 21 s on 16 vCPUs (Intel Xeon).", "r²SCAN+SOC single point with density of states (24 atoms, 64 k-points, 512-point k-mesh for the density of states): 81 s on 16 vCPUs (AMD EPYC).", "Together these used 2.3 vCPU-hours."]}}